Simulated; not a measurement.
{"formula": "Cs8OCl3F3", "space_group": "R-3m", "property": "Bader charges", "method": {"name": "r²SCAN+rVV10, with Bader's analysis of the density", "program": "our DFT code", "known_error": "In our tests on over 100 crystals, our DFT code's and VASP's mean charges of an element differed by 0.01 e in the median, and by about 0.3 e at most, in perchlorates, where our DFT code's match a calculation with all the electrons."}, "notes": ["A Bader charge is not an oxidation state: in a salt it's usually smaller, and in an alloy it also counts how the atoms share the space.", "Our own script averages the atoms' charges, and gives any maximum of the density on a bond between two like atoms of a non-metal or metalloid to those atoms.", "The remaining notes are on the crystal's structure and ground state.", "The gap in r²SCAN+rVV10 is typically 20 to 30% too narrow, by our tests."], "values": {"mean_charges_e": {"Cs": 0.83, "O": -1.44, "Cl": -0.85, "F": -0.89}, "mean_basin_volumes_Å3": {"Cs": 37.8, "O": 19.3, "Cl": 37.5, "F": 18.2}}, "structure": {"cell": {"a": 8.695, "c": 23.667}, "sites": [["Cs", "6c", 0, 0, 0.2641], ["Cs", "18h", 0.1592, 0.8408, 0.0663], ["O", "3a", 0, 0, 0], ["Cl", "9d", 0.5, 0, 0.5], ["F", "9e", 0.5, 0, 0]], "relaxed_in": "r²SCAN+rVV10", "starting_structure": "a calculated one from the Alexandria database"}, "ground_state": {"method": "r²SCAN+rVV10", "program": "our DFT code", "energy_above_hull_meV_per_atom": 38, "magnetic_order": "none"}, "notes_on_the_results": {"notes": ["The basins leave out 5% of the cell, where the density is under 0.001 electrons per bohr³."]}, "run_times": {"this_property": ["Our DFT code, r²SCAN+rVV10 single point with Bader charges (15 atoms, 108 k-points): 9 s on 16 vCPUs (Intel Xeon)."]}}